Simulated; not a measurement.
{"formula": "LaTe", "space_group": "Fm-3m", "property": "Bader charges", "method": {"name": "r²SCAN+rVV10, with Bader's analysis of the density", "program": "our DFT code", "known_error": "In our tests on over 100 crystals, our DFT code's and VASP's mean charges of an element differed by 0.01 e in the median, and by about 0.3 e at most, in perchlorates, where our DFT code's match a calculation with all the electrons."}, "notes": ["A Bader charge is not an oxidation state: in a salt it's usually smaller, and in an alloy it also counts how the atoms share the space.", "Our own script averages the atoms' charges, and gives any maximum of the density on a bond between two like atoms of a non-metal or metalloid to those atoms.", "Electrons between the atoms, as in an electride, count as an atom's unless the density has a maximum there.", "The values leave out spin–orbit coupling."], "values": {"mean_charges_e": {"La": 1.49, "Te": -1.49}, "mean_basin_volumes_Å3": {"La": 24.8, "Te": 42.6}}, "structure": {"cell": {"a": 6.462}, "sites": [["La", "4a", 0, 0, 0], ["Te", "4b", 0.5, 0.5, 0.5]], "relaxed_in": "r²SCAN+rVV10", "starting_structure": "a measured one from the Crystallography Open Database"}, "ground_state": {"method": "r²SCAN+rVV10", "program": "our DFT code", "energy_above_hull_meV_per_atom": 0, "magnetic_order": "none"}, "run_times": {"this_property": ["Our DFT code, r²SCAN+rVV10 single point with Bader charges (2 atoms, 15×15×15 k-mesh): 13 s on 4 vCPUs (Intel Xeon)."]}}